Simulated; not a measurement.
{"formula": "Sr6MgCu", "space_group": "Amm2", "property": "Bader charges", "method": {"name": "r²SCAN, with Bader's analysis of the density", "program": "our DFT code", "known_error": "In our tests on over 100 crystals, our DFT code's and VASP's mean charges of an element differed by 0.01 e in the median, and by about 0.3 e at most, in perchlorates, where our DFT code's match a calculation with all the electrons."}, "notes": ["Sites are numbered by element in the order of the structure's list, and are given only where an element's atoms differ by 0.05 e or more.", "A Bader charge is not an oxidation state: in a salt it's usually smaller, and in an alloy it also counts how the atoms share the space.", "Our own script averages the atoms' charges, and gives any maximum of the density on a bond between two like atoms of a non-metal or metalloid to those atoms.", "The remaining notes are on the crystal's structure and ground state.", "r²SCAN can give a metal moments that are too large, or that the real one lacks, and can choose the wrong order."], "caution": "Some of these results are doubtful; see the notes after them.", "structure": {"cell": {"a": 4.375, "b": 12.162, "c": 13.84}, "sites": [["Sr", "2a", 0, 0, 0], ["Sr", "2b", 0.5, 0, 0.2586], ["Sr", "4d", 0, 0.1668, 0.7221], ["Sr", "4e", 0.5, 0.222, 0.4778], ["Mg", "2a", 0, 0, 0.4934], ["Cu", "2b", 0.5, 0, 0.6061]], "relaxed_in": "r²SCAN", "starting_structure": "a calculated one from the Alexandria database"}, "values": {"mean_charges_e": null}, "ground_state": {"method": "r²SCAN", "program": "our DFT code", "energy_above_hull_meV_per_atom": 82, "magnetic_order": "ferromagnetic", "kind_of_order_is_decided_in_this_method": false}, "notes_on_the_results": {"notes": ["A run for this analysis departs from the ground state's: a moment differs by 0.29 μB. So one of the two isn't converged, or they are in different states. For that reason its figures, which follow, don't count as the crystal's values.", "Bader charges, in e, as each element's mean: Sr +0.46, Mg −0.41 and Cu −2.32.", "Where an element's atoms differ, their charges by site are: Sr1 −0.83, Sr2 +0.64, Sr3 +0.90 and Sr4 +0.56.", "The atoms' regions have mean volumes, in Å³, of: Sr 46.1, Mg 41.3 and Cu 50.0.", "The remaining notes are on the crystal's structure and ground state.", "The magnetic order is undecided, since no order with opposed spins was tried."]}, "run_times": {"this_property": ["Our DFT code, r²SCAN single point with Bader charges, 2 runs (8 atoms, 240 k-points, spin-polarised): 3.8 to 4.2 min each on 16 vCPUs (AMD EPYC)."]}}